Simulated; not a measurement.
{"formula": "SrMn(CO3)2", "space_group": "R-3", "property": "magnetic ordering temperature, exchange couplings and magnons", "method": {"name": "r²SCAN+U (U = 1.7 eV on Mn) fit to collinear orders' energies, with a classical Monte Carlo", "program": "The DFT code and UppASD 6.0.2", "known_error": "On oxides and fluorides with a U it was mostly too low, and came within a quarter of the measured ordering temperature for 7 of 9 in our first test but only 1 of 11 in a second, where it gave 0.1 to 2 times the measured one, and it was far too high for a ferromagnetic iodide."}, "notes": ["These values belong to the calculated collinear order, which may well not be the real one, and another order would have others.", "The couplings are from the energies of collinear orders, with the relaxed crystal held. 14 runs were made, in cells of up to 40 atoms. The k-meshes have 24 to 49 points.", "The model leaves out anisotropy, which can hold a collinear order against a small gain.", "The Curie–Weiss temperature is much rougher than an ordering temperature, and can have the wrong sign where couplings compete.", "A coupling's neighbours are the number of such pairs that an atom of its first site has, on average.", "With the same couplings, quantum spins S would have mean-field and Curie–Weiss temperatures (S + 1)/S times as large as these classical ones.", "With a U the couplings and magnons may still be too strong. Classical spins order too low, which can hide that in the temperature.", "The remaining notes are on the crystal's structure and ground state.", "In our tests on oxides of divalent Mn or Ni, the gap in r²SCAN with a U was mostly too narrow, by up to 1.8 eV.", "r²SCAN+U can choose the wrong magnetic order, or give one to a crystal that really has none."], "caution": "Some of these results are doubtful; see the notes after them.", "structure": {"cell": {"a": 4.991, "c": 16.884}, "sites": [["Sr", "3a", 0, 0, 0], ["Mn", "3b", 0, 0, 0.5], ["C", "6c", 0, 0, 0.2423], ["O", "18f", 0.0448, 0.2771, 0.2436]], "relaxed_in": "r²SCAN+U (U = 1.7 eV on Mn)", "starting_structure": "a calculated one from the Alexandria database"}, "values": {"neel_temperature_K": null, "mean_field_temperature_K": null, "curie_weiss_temperature_K": -23, "model_keeps_the_order": false, "magnon_bandwidth_meV": null, "mean_spins_with_what_they_induce_μB": {"Mn": 5.0}, "chief_couplings": [{"pair": "Mn–Mn", "distance_Å": 4.99, "neighbours": 6, "spins": "67% opposed", "J_meV": -1.0}, {"pair": "Mn–Mn", "distance_Å": 6.32, "neighbours": 6, "spins": "33% opposed", "J_meV": 0.0}, {"pair": "Mn–Mn", "distance_Å": 8.06, "neighbours": 6, "spins": "opposed", "J_meV": 0.0}]}, "ground_state": {"method": "r²SCAN+U", "program": "dft", "energy_above_hull_meV_per_atom": 19, "magnetic_order": "antiferromagnetic"}, "notes_on_the_results": {"notes": ["They are fitted to E = −Σ J e·e over pairs of unit vectors, so a positive J favours parallel spins. There are 4 couplings, out to 8.6 Å, which take in those of longer bonds. Of the couplings, 1 is too small to tell from none, and taken as none. The fit misses the energies by 0.01 meV per spin, where those energies span 4.0 meV per spin.", "All of one atom's couplings add up to: Mn +2.02 meV. In such a sum each counts as positive where it favours this order. In the model, parallel spins lie 4.0 meV per spin above this order, with the structure held.", "Cooled in UppASD, the model ends in a spiral or canted state, 0.49 meV per spin below this order. That gain is 32.5% of the cooled state's energy. In that state the Mn–Mn pairs at 4.99 Å that are parallel in this order have a mean cosine of −0.50, and the Mn–Mn pairs at 4.99 Å that are opposed in this order have a mean cosine of −0.50.", "In a classical Monte Carlo (UppASD) the cooled state orders at 3.6 K, against 12 K in mean field. Since that state isn't the collinear order that was calculated, neither of its temperatures is given as a value. In one direction its order has next to no stiffness, since its layers or chains are hardly coupled or since couplings cancel, and a lone layer or chain of such spins never quite orders. So the Monte Carlo's figure is only an estimate: the temperature at which the order spreads across the finite sample that was simulated, or across one of its layers. Whether and where the real crystal orders would depend on its anisotropy and on quantum fluctuations, which are left out."]}, "run_times": {"this_property": ["r²SCAN+U single point, 12 runs (spin-polarised): from 7 s (20 atoms, 40 k-points) to 17 s (40 atoms, 24 k-points) on 16 vCPUs (AMD EPYC), summing to 2.5 min.", "r²SCAN+U single point, 2 runs (20 atoms, 49 k-points, spin-polarised): 12 to 14 s each on 4 vCPUs (AMD EPYC).", "UppASD, classical Heisenberg Monte Carlo temperature scan with the model's ground state (2 spins and 18 couplings per cell, supercells of some thousands of spins): 59 s on 16 vCPUs (AMD EPYC).", "Together these used 57 vCPU-minutes."]}}